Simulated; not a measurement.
{"formula": "AgAl", "space_group": "Pmmn", "property": "optical response and colour of a metal", "method": {"name": "r²SCAN", "program": "dft", "known_error": "In our tests on 21 metals, its reflectance near 633 nm missed the measured one by 4 percentage points in the median, but by 19 to 28 in copper, TiN and AuAl₂, and in an earlier test by 38 in VN."}, "notes": ["The spectrum is that of independent particles, without local fields or spin–orbit coupling. The free electrons' damping isn't calculated, but taken as 0.1 eV. The transitions between bands are smeared by 0.1 eV, and their lifetimes, which would smooth peaks and dips, are left out.", "A reflectance is a flat surface's at normal incidence, and the colour is that of its mirror reflection in daylight. They and ε are means over polarisations. The film is free-standing and has that mean ε, and the sunlight is AM1.5G. The sphere is far smaller than the wavelength, and a value for a range is a mean over photon energy. The dip is the lowest clear local minimum from 390 to 750 nm, and its place is only rough.", "r²SCAN puts the filled d bands of Ag too high, so any transitions from them begin too low, in a true metal by some tenths of an eV.", "The lowest plasmon is taken as the first energy at which ε₁ rises through zero with an ε₂ under 2, or under 5 if that zero is sharp. The strongest peak of energy loss can lie far higher. Over 8 eV ε₁ often grazes zero, so the plasmon can be many eV wide, and another zero could have counted. Its energy hasn't been tested against measurement."], "values": {"unscreened_plasma_energy_of_free_electrons_eV": 6.72, "least_unscreened_plasma_energy_over_polarisations_eV": 6.02, "polarisation_of_plasmon_and_onset": "along b", "lowest_plasmon_eV": 13.52, "interband_onset_eV": null, "reflectance_percent": {"450 nm": 69, "550 nm": 74, "633 nm": 73, "650 nm": 73}, "permittivity_at_633_nm": {"ε1": -18, "ε2": 28}, "dip_in_reflectance": {"wavelength_nm": 400, "reflectance_percent": 66}, "interband_ε2": {"0.5 eV": 41, "0.75 eV": 38, "1 eV": 41, "1.25 eV": 59, "1.5 eV": 41, "2 eV": 27, "3 eV": 14, "5 eV": 3.1}, "plasmonic_quality_−ε1/ε2_at_633_nm": 0.64, "colour_CIELAB": {"L*": 89, "a*": -1, "b*": 3, "C*": 3}, "sunlight_absorbed_by_an_opaque_piece_percent": 27, "daylight_through_a_10_nm_film_percent": 16, "width_of_hyperbolic_range_eV": 0.0, "absorption_of_a_small_sphere_in_water_um2_per_um3": {"400 to 700 nm": 11, "700 to 1350 nm": 2.9}, "mean_interband_ε2_from_800_to_2500_nm": 45}, "structure": {"origin_choice": 2, "cell": {"a": 3.05, "b": 3.919, "c": 5.473}, "sites": [["Ag", "2a", 0.25, 0.25, 0.1409], ["Al", "2a", 0.25, 0.25, 0.6334]], "relaxed_in": "r²SCAN", "starting_structure": "a guess, made by putting other elements into another crystal's structure, and relaxing or resizing it with learned potentials"}, "ground_state": {"method": "r²SCAN", "program": "dft", "energy_above_hull_meV_per_atom": 0, "magnetic_order": "none"}, "notes_on_the_results": {"notes": ["The free electrons' plasma energy is 6.72 eV (7.0 along a, 7.1 along b and 6.0 along c). The plasmon is given for light polarised along b, where the crystal conducts best. With the transitions between bands, the lowest plasmon lies at 13.52 eV, where that polarisation's ε₁ rises through zero and ε₂, with the free electrons' part, is 1.1.", "Up to 8 eV, the mean ε₂ of the transitions between bands has a local peak of 60 at 1.3 eV. For light polarised along b, the ε₂ of the transitions between bands is already over 1 at 0.3 eV, the lowest energy that is looked at, so no onset is given. A clear window, in which it stays under 1 just above the plasmon, is looked for only where the plasmon lies under 5 eV.", "At 633 nm, by axis, ε is −32 + 23i along a, −20 + 28i along b and −2.5 + 34i along c. Depending on the polarisation, it reflects 83% along a, 74% along b and 63% along c, a contrast of 19 points by the unrounded values.", "The absorption of a small sphere of it in water has no strong, clear peak between 0.5 and 5 eV, but rises to 170 μm² per μm³ by 5 eV. The sphere's plasmon needs ε₁ near −3.5 and a small ε₂.", "From 0.99 eV to 1.37 eV, ε₁ is negative for one polarisation and positive for another, and that is the widest of several such stretches. But to count as hyperbolic it has to be larger in size than ε₂ in both, and no such range is 0.05 eV wide. Within that stretch it comes nearest at 1.17 eV, where ε is −0.27 + 70i along a, −22 + 64i along b and 12 + 34i along c."]}, "run_times": {"this_property": ["r²SCAN single point with independent-particle optics (4 atoms, 924 k-points, 462-point k-mesh for the optics, 45 bands, k·p interpolation between the k-points): 38 s on 4 vCPUs (AMD EPYC)."]}}